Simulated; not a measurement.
{"material": "amorphous Si₉₄La₆ oxynitride with 70% N", "family": "silicate glasses and oxynitrides", "design": {"base": "Si", "second": "La", "second_percent": 6, "third": null, "third_percent": 0, "fourth": null, "fourth_percent": 0, "nitrogen": 70}, "nominal_atomic_percent": {"La": 2.44, "N": 41.54, "O": 17.8, "Si": 38.22}, "method": "One cell of this glass, which learned potentials quenched from the melt and DFT then relaxed. One cell's values scatter about the glass's. Springs kept the hot anions from pairing. So fast a quench leaves more disorder than a real glass has, and the composition may really crystallise or unmix. VASP then calculated the cells in r²SCAN+rVV10 at one k-point, without spin. A cell counts as relaxed if no force is over 0.15 eV/Å. A learned potential proposes how the ions follow a strain or a field, and directions in which it slides are pinned. That can leave one cell's modulus a fifth too high. The moduli are Voigt's averages, an upper bound. Neighbours are counted within 1.32 times the cation's usual distance to its three nearest anions, and their means are over the cations. The mean bond length averages each kind of bond's median. The formation energy is from the elements' crystals and molecules, whose runs had their own cutoff and k-meshes, with no correction. ε∞ and the Born charges are plain r²SCAN's. The spectrum is VASP's r²SCAN+U, with a U of 3 eV on La's 4f shell, in Dudarev's form. It is of independent electrons on a 2×2×2 mesh, with the empty bands raised by HSE06's shift from r²SCAN+U's levels. Tauc's line is fitted where α is 30,000 to 200,000 per cm, and no gap is given where it ends well below the cells' lowest transitions. The index is at 633 nm, from ε∞ in a finite field, with that spectrum's dispersion.", "check_against_measurements": {"summary": "Against measurements on dense films and bulk glasses of oxides and oxynitrides, this method's mean error, and its root-mean-square error in a change, were: density 1% low and 5% (45 cases); Young's modulus 18% low and 21% (29 cases); index 1% high and 3% (34 cases); dielectric constant κ 3% low and 37% (76 cases); Tauc gap 13% low and 23% (31 cases, and 1 with no value). Over amorphous materials of all sorts, they were 1% high and 2% for 50 bond lengths, and 1% high and 13% for 53 coordination numbers. No formation energy or thermal conductivity was compared. Those cases had no U on La, so the Tauc gap and the index with it haven't been compared with measurements.", "properties": {"density": {"bar": "met", "least_change_taken_as_resolved": "12%"}, "Young's modulus": {"bar": "missed, with an error in a change of 21% (23% among films), against a bar of 11% and 64% for predicting no change", "least_change_taken_as_resolved": "26%"}, "refractive index": {"bar": "missed, with an error in a change of 4.1% among films, against a bar of 3.5% and 19% for predicting no change", "least_change_taken_as_resolved": "7%"}, "dielectric constant κ": {"bar": "missed, with an error in a change of 37% (45% among films), against a bar of 15% and 90% for predicting no change", "least_change_taken_as_resolved": "45%"}, "Tauc gap": {"bar": "missed, with an error in a change of 23%, against a bar of 9% and 39% for predicting no change", "least_change_taken_as_resolved": "26%"}, "mean bond length": {"bar": "missed, with an error in a change of 2.7% among films, against a bar of 2% and 22% for predicting no change", "least_change_taken_as_resolved": "4%"}, "mean coordination number": {"bar": "missed, with an error in a change of 13% (15% among films), against a bar of 10% and 69% for predicting no change", "least_change_taken_as_resolved": "17%"}}}, "atoms_in_the_cell": {"La": 3, "N": 43, "O": 18, "Si": 39}, "density_g_per_cm3": 3.041, "youngs_modulus_gpa": 148.031, "mean_coordination": 4.143, "mean_bond_length_angstrom": 1.813, "formation_energy_ev_per_atom": -1.564, "static_dielectric_constant": 8.26, "refractive_index": 1.897, "tauc_gap_ev": 4.18, "bulk_modulus_gpa": 100.236, "shear_modulus_gpa": 59.03, "electronic_dielectric_constant": 3.498, "hse06_gap_between_levels_at_gamma_ev": 3.321, "failures": [], "structure_from_the_learned_potential": {"cubic_cell_side_angstrom": 10.954, "positions_angstrom": {"La": [[7.082, 3.016, 2.602], [2.306, 8.767, 2.004], [0.263, 3.748, 5.665]], "N": [[2.391, 7.49, 7.302], [8.106, 9.107, 2.478], [4.788, 1.674, 2.496], [6.755, 7.881, 8.924], [6.631, 0.137, 0.931], [8.126, 5.506, 3.053], [1.536, 0.104, 0.08], [8.138, 2.357, 0.536], [9.997, 7.191, 1.387], [4.537, 4.235, 1.386], [10.327, 1.359, 4.517], [8.656, 4.247, 9.474], [8.882, 4.112, 6.172], [4.929, 2.922, 5.432], [1.042, 8.365, 10.95], [0.465, 10.116, 8.81], [9.799, 8.1, 3.97], [8.327, 10.238, 5.15], [0.094, 4.186, 8.009], [6.25, 10.778, 3.693], [6.013, 0.418, 6.579], [4.416, 2.036, 8.136], [10.69, 10.115, 2.163], [8.522, 9.749, 8.095], [1.797, 8.181, 4.568], [8.759, 1.167, 6.945], [2.293, 10.243, 6.729], [3.325, 3.942, 3.576], [3.254, 9.235, 9.466], [8.997, 6.449, 7.709], [6.883, 2.862, 7.472], [5.972, 3.26, 10.025], [2.955, 4.231, 7.052], [9.526, 8.263, 9.764], [4.137, 10.222, 2.049], [4.419, 6.647, 8.195], [4.241, 1.114, 10.67], [3.562, 5.858, 5.343], [3.028, 6.578, 2.677], [6.895, 0.786, 9.317], [9.437, 0.025, 10.622], [2.081, 2.45, 9.418], [0.715, 5.841, 4.514]], "O": [[3.679, 4.395, 9.653], [10.818, 10.438, 6.293], [6.914, 5.717, 5.599], [8.48, 0.796, 2.682], [0.605, 1.646, 7.522], [4.61, 9.078, 7.027], [7.461, 1.98, 4.909], [10.76, 1.555, 1.706], [5.597, 5.675, 3.335], [10.56, 2.572, 10.166], [6.702, 5.234, 8.076], [5.72, 5.846, 10.464], [3.884, 10.872, 4.832], [2.456, 2.393, 1.253], [10.707, 5.96, 9.957], [0.072, 8.011, 6.346], [9.648, 4.464, 1.087], [7.014, 7.813, 4.444]], "Si": [[10.872, 0.228, 0.718], [1.641, 8.579, 6.277], [7.546, 0.179, 7.825], [0.514, 2.773, 8.812], [8.118, 2.646, 6.343], [9.771, 9.876, 9.296], [8.329, 7.989, 8.556], [4.921, 4.457, 10.689], [3.776, 4.096, 5.312], [10.655, 7.42, 10.678], [9.75, 8.657, 2.318], [3.684, 8.239, 8.22], [5.902, 6.527, 8.959], [9.922, 5.263, 8.696], [3.282, 6.024, 7.048], [9.263, 5.772, 1.926], [5.391, 1.688, 9.528], [1.706, 9.575, 9.947], [0.137, 7.416, 4.824], [2.344, 6.503, 4.249], [7.963, 5.431, 6.778], [7.118, 3.809, 8.886], [10.122, 0.758, 2.984], [4.611, 0.164, 3.407], [3.995, 10.388, 6.381], [3.263, 3.308, 8.496], [7.859, 0.831, 10.806], [8.256, 8.806, 4.208], [4.114, 5.322, 2.71], [9.279, 3.366, 10.826], [9.627, 0.327, 5.682], [6.98, 0.36, 5.101], [4.93, 0.422, 1.094], [0.891, 0.019, 7.418], [3.652, 2.937, 2.21], [6.94, 6.225, 4.053], [5.46, 2.189, 6.798], [7.352, 10.58, 2.373], [2.516, 1.518, 10.802]]}}, "structure_relaxed_by_dft": {"cubic_cell_side_angstrom": 10.947, "positions_angstrom": {"La": [[7.083, 3.009, 2.542], [2.293, 8.776, 2.002], [0.277, 3.741, 5.65]], "N": [[2.419, 7.516, 7.292], [8.095, 9.094, 2.487], [4.774, 1.674, 2.484], [6.764, 7.872, 8.94], [6.619, 0.132, 0.93], [8.113, 5.473, 3.052], [1.537, 0.101, 0.084], [8.143, 2.333, 0.517], [9.99, 7.181, 1.38], [4.523, 4.233, 1.383], [10.317, 1.372, 4.516], [8.651, 4.252, 9.478], [8.891, 4.103, 6.175], [4.894, 2.917, 5.428], [1.029, 8.381, 0.001], [0.476, 10.11, 8.785], [9.792, 8.083, 3.97], [8.322, 10.23, 5.152], [0.098, 4.191, 8.0], [6.241, 10.77, 3.697], [5.979, 0.42, 6.572], [4.4, 2.026, 8.123], [10.672, 10.111, 2.162], [8.515, 9.73, 8.081], [1.782, 8.187, 4.568], [8.742, 1.158, 6.942], [2.326, 10.263, 6.737], [3.308, 3.947, 3.573], [3.265, 9.246, 9.476], [8.984, 6.445, 7.701], [6.875, 2.865, 7.466], [5.97, 3.248, 10.022], [2.957, 4.243, 7.049], [9.531, 8.256, 9.751], [4.122, 10.218, 2.059], [4.419, 6.642, 8.211], [4.228, 1.112, 10.659], [3.554, 5.868, 5.343], [3.022, 6.591, 2.677], [6.877, 0.765, 9.307], [9.435, 0.012, 10.608], [2.076, 2.443, 9.406], [0.714, 5.844, 4.508]], "O": [[3.674, 4.378, 9.657], [10.846, 10.447, 6.263], [6.9, 5.672, 5.591], [8.474, 0.786, 2.678], [0.608, 1.661, 7.503], [4.63, 9.086, 7.045], [7.443, 1.982, 4.907], [10.755, 1.558, 1.706], [5.574, 5.685, 3.333], [10.556, 2.561, 10.151], [6.696, 5.231, 8.076], [5.728, 5.837, 10.468], [3.885, 10.901, 4.839], [2.444, 2.396, 1.254], [10.708, 5.953, 9.955], [0.078, 8.006, 6.366], [9.646, 4.434, 1.102], [7.012, 7.789, 4.461]], "Si": [[10.866, 0.224, 0.714], [1.648, 8.604, 6.282], [7.536, 0.164, 7.823], [0.517, 2.78, 8.8], [8.114, 2.642, 6.34], [9.776, 9.868, 9.276], [8.333, 7.977, 8.552], [4.922, 4.448, 10.682], [3.766, 4.109, 5.307], [10.651, 7.416, 10.673], [9.737, 8.645, 2.315], [3.706, 8.249, 8.23], [5.906, 6.52, 8.964], [9.92, 5.268, 8.687], [3.287, 6.039, 7.054], [9.264, 5.757, 1.931], [5.378, 1.68, 9.515], [1.709, 9.575, 9.935], [0.137, 7.42, 4.838], [2.343, 6.515, 4.25], [7.962, 5.419, 6.768], [7.117, 3.803, 8.886], [10.117, 0.752, 2.984], [4.608, 0.173, 3.409], [4.044, 10.421, 6.397], [3.254, 3.306, 8.489], [7.852, 0.803, 10.79], [8.249, 8.791, 4.215], [4.098, 5.324, 2.701], [9.278, 3.355, 10.815], [9.625, 0.324, 5.682], [6.971, 0.357, 5.101], [4.914, 0.414, 1.085], [0.917, 0.032, 7.403], [3.644, 2.936, 2.213], [6.926, 6.203, 4.053], [5.449, 2.202, 6.791], [7.335, 10.567, 2.376], [2.506, 1.521, 10.794]]}}, "run_times": ["melt and quench on the learned potential PET-MAD-S 1.6 (with VASP's single points, to correct its pressure), 6 runs (101 to 103 atoms): 4,637 to 9,542 s each on 4 vCPUs (AMD EPYC, Intel Xeon).", "r²SCAN+rVV10 relaxation in VASP, 6 runs (101 to 103 atoms): 264 to 541 s each on 16 vCPUs (AMD EPYC, Intel Xeon).", "r²SCAN response to a field in VASP, 4 runs (101 to 103 atoms): 661 to 1,997 s each on 16 vCPUs (AMD EPYC, Intel Xeon).", "r²SCAN+rVV10 force constants in VASP, 4 runs (101 to 103 atoms): 553 to 935 s each on 16 vCPUs (AMD EPYC, Intel Xeon).", "r²SCAN+rVV10 elastic constants in VASP, 6 runs (101 to 103 atoms): 620 to 1,241 s each on 16 vCPUs (AMD EPYC, Intel Xeon).", "HSE06 levels in VASP, 4 runs (101 to 103 atoms): 150 to 239 s each on 16 vCPUs (AMD EPYC, Intel Xeon).", "r²SCAN+U levels in VASP, 4 runs (101 to 103 atoms): 109 to 171 s each on 4 vCPUs (AMD EPYC, Intel Xeon).", "r²SCAN+U optical spectrum in VASP, 4 runs (101 to 103 atoms): 363 to 873 s each on 16 vCPUs (AMD EPYC)."]}